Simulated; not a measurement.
{"formula": "BiPO4", "space_group": "P2_1/m", "property": "electric field gradients and quadrupole couplings", "method": {"name": "r²SCAN", "program": "dft", "known_error": "In our tests on 74 crystals, 83 quadrupole couplings of various elements lay typically 10% from the measured ones, and within 25% four times in five, though small ones can be far off."}, "notes": ["The gradients are for atoms at rest. Vzz is the tensor's principal value of largest size. A coupling is the size of eQVzz/h, for the isotope's tabulated quadrupole moment Q (Stone, IAEA, INDC(NDS)-0833, 2021, and for Bi arXiv:2503.19488). A site's number counts its element's sites in the structure's order. The gradients are calculated with harder PAW data than usual, which can change the gradients at elements other than Bi by about a tenth.", "Spin–orbit coupling is left out, which can move the gradients at and beside Bi. In our tests it moved some heavy elements' by next to nothing, and Bi's in Bi₂Se₃ by over half.", "The remaining notes are on the crystal's structure and ground state.", "With spin–orbit coupling a gap in r²SCAN is usually too narrow, so it needn't be nearer the real one than the gap without."], "caution": "The crystal's structure or ground state is in some doubt; see the notes after the results.", "values": {"sites": {"Bi": {"Vzz_1e21_V_per_m2": -25.3, "asymmetry": 0.19, "Vzz_axis": "at 17° to its shortest bond (to O)", "isotope": "209Bi", "quadrupole_coupling_size_MHz": 259, "highest_NQR_line_MHz": 43.0}, "P": {"Vzz_1e21_V_per_m2": -1.56, "asymmetry": 0.12}, "O1": {"Vzz_1e21_V_per_m2": 7.74, "asymmetry": 0.71, "isotope": "17O", "quadrupole_coupling_size_MHz": 4.79, "highest_NQR_line_MHz": 1.33}, "O2": {"Vzz_1e21_V_per_m2": 9.56, "asymmetry": 0.59, "isotope": "17O", "quadrupole_coupling_size_MHz": 5.92, "highest_NQR_line_MHz": 1.68}, "O3": {"Vzz_1e21_V_per_m2": 8.71, "asymmetry": 0.5, "isotope": "17O", "quadrupole_coupling_size_MHz": 5.39, "highest_NQR_line_MHz": 1.55}}}, "structure": {"cell": {"a": 4.729, "b": 7.105, "c": 4.883, "beta": 96.71}, "sites": [["Bi", "2e", 0.1627, 0.25, 0.1398], ["P", "2e", 0.6934, 0.25, 0.6259], ["O", "2e", 0.3676, 0.25, 0.6049], ["O", "2e", 0.764, 0.25, 0.324], ["O", "4f", 0.1741, 0.5801, 0.2094]], "relaxed_in": "r²SCAN", "starting_structure": "a calculated one from the Materials Project"}, "ground_state": {"method": "r²SCAN", "program": "dft", "energy_above_hull_meV_per_atom": 0, "magnetic_order": "none"}, "notes_on_the_results": {"notes": ["By Löwdin's projections, Bi's p orbital along the axis of Vzz holds 0.51 electrons, and the two across it 0.45 each on average. These counts move charge from anions to cations, so they compare only between sites with like neighbours, and to about 0.03 electron. In our tests an imbalance of under 0.2 electron followed the gradient poorly.", "The remaining notes are on the crystal's structure and ground state.", "The crystal's relaxation moved far from the starting structure.", "Without spin–orbit coupling, a wide gap in r²SCAN of an oxide of Bi is typically within about 10% of the measured edge of absorption."]}, "run_times": {"this_property": ["r²SCAN single point with electric field gradients (12 atoms, 240 k-points, 800 eV cutoff): 27 s on 4 vCPUs (AMD EPYC).", "r²SCAN single point (12 atoms, 240 k-points): 19 s on 4 vCPUs (AMD EPYC).", "Together these used 3.1 vCPU-minutes."]}}